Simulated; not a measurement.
{"title": "HF breaking the last Si–C back bond of (*CH₂)SiF₃, on α-cristobalite SiO₂(101) with 4.9 single silanols per nm²", "sort": "cleavage of the last back bond", "process": "chemical etching, by neutral molecules or atoms in a vacuum, with no ions, light or solvent", "equation": "(*CH₂)SiF₃ + HF(g) → *CH₃ + SiF₄(g)", "notation": "A star marks an atom that is bound to the rest of the solid, a dot a dangling bond, and (g) one molecule or atom in the gas.", "surface": "α-cristobalite SiO₂(101) with 4.9 single silanols per nm². In place of one OH, a further Si atom with F, F and F was bound to the surface through CH₂.", "molecules": ["HF, hydrogen fluoride"], "series": [{"series": "A molecule breaks one of a surface atom's bonds (the proton's relay: none; the surface: α-cristobalite SiO₂(101) with 4.9 single silanols per nm²; the site: 1; the bond: to *CH₂ (a back bond); the atom's end groups: F₃; the atom's bonds to the solid: 1; the added atom: Si through CH₂)", "what_changes": "the etchant", "here": "HF"}, {"series": "A molecule breaks one of a surface atom's bonds (the etchant: HF; the surface: α-cristobalite SiO₂(101) with 4.9 single silanols per nm²; the site: 1; the bond: to *CH₂ (a back bond); the atom's end groups: F₃; the atom's bonds to the solid: 1; the added atom: Si through CH₂)", "what_changes": "the proton's relay", "here": "none"}, {"series": "A molecule breaks one of a surface atom's bonds (the etchant: HF; the proton's relay: none; the surface: α-cristobalite SiO₂(101) with 4.9 single silanols per nm²; the site: 1; the bond: to *CH₂ (a back bond); the atom's bonds to the solid: 1; the added atom: Si through CH₂)", "what_changes": "the atom's end groups", "here": "F₃"}], "method": {"slab": "The slab was cut from the bulk crystal, with two sheets of tetrahedra. Its lowest layers are held at the bulk's places, and their cut bonds are capped with H. Its top was annealed with the learned potential PET-MAD-S 1.6, and r²SCAN+rVV10 then chose among several forms. For this record DFT relaxed all but the 40 held atoms of the slab's 117 (Si₃₃CH₁₇O₆₃F₃), in a periodic cell of 12.86 by 12.86 Å at 99° (1.63 nm²) that is 25 Å high. The cell's sides and the held atoms' places were set beforehand, with our DFT code, another plane-wave PAW code.", "dft": "Plane-wave PAW DFT in VASP 6.6.1, with a cutoff of 500 eV, the Γ point alone, Gaussian smearing of 0.01 eV and a dipole correction. Each gas is one molecule in a box, at the same cutoff. The PAW datasets are VASP's C_GW_new, F_GW_new, H_GW, O_GW_new and Si, whose projectors are applied in real space on slabs. Structures were converged on r²SCAN+rVV10's own forces, to 0.03 eV/Å unless a doubt says otherwise, by our optimiser, in which a learned potential only chooses the next point. Each energy is then a single point from a fresh start, with its total moment held at a whole number. Where a closed shell on a slab had orbitals that polarise easily, or a narrow gap, a start with opposed moments was tried too, and a triplet if that won, if the gap was narrow or, in r²SCAN+rVV10, if one atom had filled and empty levels close together. A molecule with a small gap was tried at other total moments. Other methods began from r²SCAN+rVV10's moments, and on a slab kept an open shell's total. The lowest state is given, and that search can miss a lower one. The values in HSE06-D3(BJ), rev-vdW-DF2 and RPBE are such single points on r²SCAN+rVV10's structures, and not those methods' own minima or saddles. RPBE has no dispersion term, so can put a state that dispersion binds, as it does a large adsorbed molecule, far too high. Short launches in RPBE start each run, seed its spins, and print the charges of r²SCAN+rVV10's orbitals, which they then hold still. Their energies and forces, of which VASP can warn, aren't used. HSE06's exact exchange is on VASP's coarser grid (PRECFOCK = Fast), which by an estimate puts about 1% of such cases off by 0.02 to 0.05 eV, or over 10% of a small value.", "search": "Paths were searched with the potential PET-MAD (PET-MAD-S 1.6, learned from r²SCAN without spin), with D3(BJ) added. From 1 choice of reacting atoms it relaxed 163 poses with the bonds half made, tried to climb from 13 of them to saddles, and drove the bonds from 16 other starts, and found 28 paths, repeats included. 3 of the lowest paths were then tried in DFT. The record gives one that runs downhill from the gas if there is one, and otherwise the lowest, preferring those without side reactions. Each saddle has a negative curvature in DFT, and was followed down on both sides. A lower path, or another reaction altogether, may exist. Any barrier between the gas and the path's start wasn't searched for in DFT. Beside those counts, a second search from 28 new starts, with another learned potential, offered DFT two further paths. The lowest product was also sought by a second search, from new starts. Adsorbed forms were then sought again, by 266 relaxations on PET-MAD, this time also keeping those in which a proton passes to a base. DFT relaxed 1 of the new forms, which gave the adsorbed complex. That further search for adsorbed forms also began on O atoms within 5.8 Å of the reacting atom, as it did in only a few like steps.", "clusters": "A value “on a cluster” is the slab's in HSE06-D3(BJ), plus the named method's less HSE06-D3(BJ)'s on CH6F4Si2, which is cut from each structure around the reacting atoms, with H on its 3 cut bonds. A gas is its own cluster. Those runs are PySCF's, all-electron and scalar-relativistic (X2C), with density fitting and no counterpoise correction. The functionals are in x2c-TZVPPall with added diffuse functions, and the VV10 and rVV10 terms are evaluated on densities that were converged without them. CCSD(T) is on restricted Hartree–Fock orbitals in x2c-TZVPPall, with a frozen core, and without the empty natural orbitals that MP2 and HSE06 hardly fill. MP2 adds those orbitals and the step to x2c-QZVPPall with diffuse functions, without extrapolating. Whatever the cluster leaves out, such as most of a molecule's binding by dispersion, stays the hybrid's. As a test of the cut, the change from r²SCAN+rVV10 to HSE06-D3(BJ) in the barrier differs by 0.01 eV between cluster and slab, or 1% of that value. In six steps of deposition, ωB97M-V's values on a cluster lay a mean 0.07 eV (6%) from its values on the whole slab in our DFT code, mostly binding more, and 0.19 eV (25%) for one adsorption.", "zero_point_terms": "They are harmonic, from the vibrations of 10 atoms at and around the reacting bonds, with all the others held. DFT's are from central differences of 0.03 Å, which soften the turning of an X–H, so that a free H₂'s or HF's reads up to about 200i cm⁻¹. "}, "known_errors": ["Where 17 saddles from the same search were set against experiments, mostly for small molecules on silicon and metals, r²SCAN+rVV10's energy from the gas was off by 0.38 eV on average (70% of their mean size), and too low in 16. Against seven measured activation energies of eliminations from silanes, halodisilanes and germanes in the gas, r²SCAN+rVV10 with zero-point terms was off by 0.18 eV on average (8%), and missed our mark on the changes between like reactions (0.28 eV off, or about 100% of their mean size). On those molecules ωB97M-V (7%) and CCSD(T) (5%) met our marks. The highest step of one atom's removal didn't predict the measured activation energies of eight whole etches of Si and SiO₂, and missed our mark. Three of those, all by halogens or their atoms, had a stage for which no path to a stable product was found, and the other five were off by 0.8 eV on average (about 80%). These checks, and any counts of repeated searches, are from calculations in our DFT code, another code. The quickest 26 of 28 steps that were searched afresh in both codes had the same sort of outcome, though in one a search found only a part of the path. Their r²SCAN+rVV10 barriers and other energies differed by a mean 0.018 eV (under 2%), and by at most 0.05 eV but for two reaction energies (0.13 and 0.28 eV), whose searches probably found different products. The other 2 weren't compared.", "In a random 44 steps with a whole barrier, a harder search from another seed moved that by a mean 0.04 eV (3%), and lowered no highest saddle by over 0.05 eV, but in two it found only a barrier 0.3 or 0.5 eV (5 or 48%) higher. Of eight with a partial or stray path, it lowered one by 1.05 eV (75% of those barriers' mean). Of 11 with no barrier, it gave a saddle in one. ", "Energies are electronic ones, extrapolated to no smearing, with no zero-point, thermal or entropy terms and no spin–orbit coupling. They hold for this slab and coverage, and the slab's size wasn't varied for this case.", "A lower adsorbed form may still lie nearby. "], "reacting_bonds": {"mechanism_searched": "The reacting Si atom gains F, and the C atom from which it parts gains H.", "site_and_mechanism": "directly", "bonds_to_form": ["Si112–F118", "C111–H119"], "bonds_to_break": ["F118–H119", "Si112–C111"]}, "outcome": "One saddle was found on the path.", "values": [{"quantity": "barrier", "definition": "The energy of the saddle less that of the adsorbed complex. The path itself starts 0.16 eV above the latter, and no barrier between those two was calculated.", "eV": {"r²SCAN+rVV10": 1.98, "CCSD(T) on a cluster": 2.33, "HSE06-D3(BJ)": 2.15, "rev-vdW-DF2": 2.01, "RPBE": 2.17, "ωB97M-V on a cluster": 2.2}, "agreement": "The slab's 3 methods with dispersion span 0.17 eV, or 9% of r²SCAN+rVV10's value.", "zero_point_term_to_add_eV": {"r²SCAN+rVV10": -0.11}}, {"quantity": "saddle's energy from the gas", "definition": "The energy of the saddle less that of the reactants apart. It's negative where the saddle lies below the gas's level.", "eV": {"r²SCAN+rVV10": 1.22, "CCSD(T) on a cluster": 1.6, "HSE06-D3(BJ)": 1.42, "rev-vdW-DF2": 1.28, "RPBE": 1.68, "ωB97M-V on a cluster": 1.46}, "agreement": "The slab's 3 methods with dispersion agree on the sign, and span 0.20 eV, or 16% of r²SCAN+rVV10's value. RPBE, without dispersion, has the same sign as r²SCAN+rVV10.", "zero_point_term_to_add_eV": {"r²SCAN+rVV10": -0.03}}, {"quantity": "reverse barrier", "definition": "The energy of the saddle less that of the path's end.", "eV": {"r²SCAN+rVV10": 2.5, "CCSD(T) on a cluster": 2.88, "HSE06-D3(BJ)": 2.56, "rev-vdW-DF2": 2.44, "RPBE": 2.89, "ωB97M-V on a cluster": 2.67}, "agreement": "The slab's 3 methods with dispersion span 0.12 eV, or 5% of r²SCAN+rVV10's value.", "zero_point_term_to_add_eV": {"r²SCAN+rVV10": -0.12}}, {"quantity": "adsorption energy", "definition": "The energy of the adsorbed complex less that of the reactants apart. It's negative where the gas binds, before it reacts. Only places near the reacting sites were searched.", "eV": {"r²SCAN+rVV10": -0.77, "CCSD(T) on a cluster": -0.73, "HSE06-D3(BJ)": -0.74, "rev-vdW-DF2": -0.72, "RPBE": -0.49, "ωB97M-V on a cluster": -0.74}, "agreement": "The slab's 3 methods with dispersion agree on the sign, and span 0.05 eV, or 6% of r²SCAN+rVV10's value. RPBE, without dispersion, has the same sign as r²SCAN+rVV10.", "zero_point_term_to_add_eV": {"r²SCAN+rVV10": 0.08}}, {"quantity": "reaction energy", "definition": "The energy of the products apart less that of the reactants apart. It's negative where the step releases energy. The surface after was relaxed from this path's end, and may not be in its lowest form.", "eV": {"r²SCAN+rVV10": -1.07, "CCSD(T) on a cluster": -1.08, "HSE06-D3(BJ)": -0.93, "rev-vdW-DF2": -1.0, "RPBE": -1.28, "ωB97M-V on a cluster": -1.0}, "agreement": "The slab's 3 methods with dispersion agree on the sign, and span 0.14 eV, or 13% of r²SCAN+rVV10's value. RPBE, without dispersion, has the same sign as r²SCAN+rVV10.", "zero_point_term_to_add_eV": {"r²SCAN+rVV10": 0.07}}, {"quantity": "reaction energy before anything leaves", "definition": "The energy of the path's end less that of the reactants apart.", "eV": {"r²SCAN+rVV10": -1.28, "CCSD(T) on a cluster": -1.28, "HSE06-D3(BJ)": -1.15, "rev-vdW-DF2": -1.15, "RPBE": -1.21, "ωB97M-V on a cluster": -1.21}, "agreement": "The slab's 3 methods with dispersion agree on the sign, and span 0.13 eV, or 10% of r²SCAN+rVV10's value. RPBE, without dispersion, has the same sign as r²SCAN+rVV10.", "zero_point_term_to_add_eV": {"r²SCAN+rVV10": 0.1}}, {"quantity": "desorption energy of what leaves", "definition": "The energy of the products apart less that of the path's end. It includes the surface's relaxation afterwards, and no barrier to it was searched for.", "eV": {"r²SCAN+rVV10": 0.21, "CCSD(T) on a cluster": 0.2, "HSE06-D3(BJ)": 0.21, "rev-vdW-DF2": 0.15, "RPBE": -0.07, "ωB97M-V on a cluster": 0.21}, "agreement": "The slab's 3 methods with dispersion agree on the sign, and span 0.06 eV, or 29% of r²SCAN+rVV10's value. RPBE, without dispersion, has the opposite sign to r²SCAN+rVV10.", "zero_point_term_to_add_eV": {"r²SCAN+rVV10": -0.02}}], "rate_constants": {"about": "log₁₀ of rates in s⁻¹ over one saddle at one site, by harmonic transition-state theory. Each takes its method's energies, and r²SCAN+rVV10's quantum vibrations of the atoms that the zero-point terms cover, with those under 50 cm⁻¹ raised to that. The spread is that of the methods with dispersion. It isn't the whole error, since tunnelling, other paths, anharmonic motion and the other atoms' entropy are left out. None is given where a barrier is too low for the theory, or from a molecule that the method binds by under 3kT. They haven't been checked against measurements, and aren't rates of growth or etching.", "tables": [{"of": "From the gas over the saddle. It's for a free site and an ideal gas at 1 Torr, and holds while adsorbed molecules mostly desorb again. None is given where they would mostly fill the site.", "rates": [{"celsius": 250, "log10_per_second": {"r²SCAN+rVV10": -9.1, "CCSD(T) on a cluster": -12.8, "HSE06-D3(BJ)": -11.0, "rev-vdW-DF2": -9.7, "RPBE": -13.5, "ωB97M-V on a cluster": -11.4}, "spread_in_decades": 3.7}, {"celsius": 600, "log10_per_second": {"r²SCAN+rVV10": -4.5, "CCSD(T) on a cluster": -6.7, "HSE06-D3(BJ)": -5.7, "rev-vdW-DF2": -4.9, "RPBE": -7.2, "ωB97M-V on a cluster": -5.9}, "spread_in_decades": 2.2}]}, {"of": "From the adsorbed complex over the saddle. The molecule can desorb instead, so this doesn't rank gases by how readily they react.", "rates": [{"celsius": 25, "log10_per_second": {"r²SCAN+rVV10": -19.4, "CCSD(T) on a cluster": -25.3, "HSE06-D3(BJ)": -22.3, "rev-vdW-DF2": -19.8, "RPBE": -22.6, "ωB97M-V on a cluster": -23.1}, "spread_in_decades": 5.9}, {"celsius": 250, "log10_per_second": {"r²SCAN+rVV10": -5.8, "CCSD(T) on a cluster": -9.1, "HSE06-D3(BJ)": -7.4, "rev-vdW-DF2": -6.0, "RPBE": -7.6, "ωB97M-V on a cluster": -7.8}, "spread_in_decades": 3.3}, {"celsius": 600, "log10_per_second": {"r²SCAN+rVV10": 1.6, "CCSD(T) on a cluster": -0.4, "HSE06-D3(BJ)": 0.6, "rev-vdW-DF2": 1.4, "RPBE": 0.5, "ωB97M-V on a cluster": 0.3}, "spread_in_decades": 2.0}]}, {"of": "Backwards from the path's end over the saddle. The molecule can desorb instead, so this doesn't rank gases by how readily they react.", "rates": [{"celsius": 25, "log10_per_second": {"r²SCAN+rVV10": -28.7, "CCSD(T) on a cluster": -35.2, "HSE06-D3(BJ)": -29.8, "rev-vdW-DF2": -27.7, "RPBE": null, "ωB97M-V on a cluster": -31.5}, "spread_in_decades": 7.5}, {"celsius": 250, "log10_per_second": {"r²SCAN+rVV10": -11.6, "CCSD(T) on a cluster": -15.3, "HSE06-D3(BJ)": -12.2, "rev-vdW-DF2": null, "RPBE": null, "ωB97M-V on a cluster": -13.2}}]}]}, "notes": ["A separate search over sites and conformers found no product of this equation alone that lies more than 0.05 eV below this path's."], "states": {"about": "All of these are r²SCAN+rVV10's, unless a key names another method. An atom's number is its place in the cell, and a bonded neighbour is any atom within about 1.3 times the sum of the covalent radii, which at a saddle can be a mere contact. Energies count from the surface before the step, with any arriving gas far away. An imaginary wavenumber is from DFT's curvature along a direction that the optimiser's model gave, so its size is roughly a lower limit. Stiff vibrations are the harmonic ones above 1300 cm⁻¹, of the atoms around the reacting bonds alone. A slab's gap and edges are those of the whole thin slab at its k-points, surface states and underside included, so they aren't the material's own. Where a molecule has no bound empty level, its LUMO is a state of its box. The dipole is the whole cell's, and is positive where its positive end is on top. Bader's charges are from VASP's smooth valence density, in basins that critic2 found, and in tests lay up to 0.23 e from those of our DFT code (about 6% of Si's, and 10% of H's). ", "in_order": [{"state": "the surface before the step", "is": "a minimum", "lengths_Å": {"Si112–C111": 1.82}, "stiff_vibrations_per_cm": [1376, 3018, 3074], "bonded_neighbours_Å": {"C111": "H117 1.10, H116 1.10, Si112 1.82, Si81 1.85", "Si112": "F113 1.58, F115 1.58, F114 1.59, C111 1.82"}, "bader_charges_e": {"C111": -1.5, "Si112": 3.15}, "gap_eV": {"r²SCAN+rVV10": 6.72, "HSE06-D3(BJ)": 7.75}, "band_edges_from_the_vacuum_eV": {"r²SCAN+rVV10": {"highest_filled": -8.29, "lowest_empty": -1.57}, "HSE06-D3(BJ)": {"highest_filled": -9.18, "lowest_empty": -1.43}}, "dipole_e_Å": -0.1, "angles_deg": {"Si112–C111–Si81": 121}}, {"state": "the arriving gas", "is": "a molecule of HF", "lengths_Å": {"F118–H119": 0.92}, "stiff_vibrations_per_cm": [4055], "bonded_neighbours_Å": {"F118": "H119 0.92", "H119": "F118 0.92"}, "bader_charges_e": {"F118": -0.77, "H119": 0.77}, "homo_lumo_gap_eV": {"r²SCAN+rVV10": 9.72, "HSE06-D3(BJ)": 10.73}}, {"state": "the adsorbed complex", "is": "a minimum off the path, the lowest that was found with the gas whole, which may lie at another site", "energy_eV": -0.77, "lengths_Å": {"F118–H119": 0.99, "H119–O105": 1.46, "F118–H102": 1.83}, "stiff_vibrations_per_cm": [1362, 2765, 3022, 3079], "bonded_neighbours_Å": {"H102": "O98 0.97", "O105": "H108 0.97, Si82 1.65", "F118": "H119 0.99", "H119": "F118 0.99"}, "bader_charges_e": {"H102": 0.68, "O105": -1.46, "F118": -0.81, "H119": 0.77, "sum over the atoms from the gas": -0.04}, "gap_eV": {"r²SCAN+rVV10": 6.73, "HSE06-D3(BJ)": 7.81}, "dipole_e_Å": -0.22}, {"state": "the path's start", "is": "a minimum", "energy_eV": -0.61, "lengths_Å": {"Si112–F118": 4.2, "C111–H119": 3.29, "F118–H119": 0.96, "Si112–C111": 1.82}, "stiff_vibrations_per_cm": [1380, 3028, 3090, 3274], "bonded_neighbours_Å": {"C111": "H116 1.10, H117 1.10, Si112 1.82, Si81 1.84", "Si112": "F113 1.57, F114 1.57, F115 1.59, C111 1.82", "F118": "H119 0.96", "H119": "F118 0.96"}, "bader_charges_e": {"C111": -1.48, "Si112": 3.15, "F118": -0.81, "H119": 0.77, "sum over the atoms from the gas": -0.04}, "gap_eV": {"r²SCAN+rVV10": 6.69, "HSE06-D3(BJ)": 7.78}, "dipole_e_Å": -0.27}, {"state": "the saddle", "is": "a saddle", "energy_eV": 1.22, "lengths_Å": {"Si112–F118": 1.85, "C111–H119": 1.3, "F118–H119": 1.25, "Si112–C111": 2.0}, "angles_deg": {"H119–F118–Si112": 69, "C111–Si112–F118": 79, "F118–H119–C111": 148, "Si112–C111–H119": 63}, "imaginary_wavenumber_per_cm": 726, "stiff_vibrations_per_cm": [1348, 1519, 2849, 3069], "bonded_neighbours_Å": {"C111": "H117 1.10, H116 1.12, H119 1.30, Si81 1.87, Si112 2.00", "Si112": "F113 1.58, F115 1.60, F114 1.61, F118 1.85, H119 1.83, C111 2.00", "F118": "H119 1.25, Si112 1.85", "H119": "F118 1.25, C111 1.30, Si112 1.83"}, "bader_charges_e": {"C111": -1.41, "Si112": 3.22, "F118": -0.79, "H119": 0.5}, "gap_eV": {"r²SCAN+rVV10": 6.75, "HSE06-D3(BJ)": 7.81}, "dipole_e_Å": -0.27}, {"state": "the path's end", "is": "a minimum", "energy_eV": -1.28, "lengths_Å": {"Si112–F118": 1.56, "C111–H119": 1.09, "F118–H119": 2.97, "Si112–C111": 3.91}, "stiff_vibrations_per_cm": [1434, 1444, 3028, 3111, 3120], "bonded_neighbours_Å": {"C111": "H119 1.09, H117 1.09, H116 1.09, Si81 1.84", "Si112": "F113 1.56, F115 1.56, F118 1.56, F114 1.57", "F118": "Si112 1.56", "H119": "C111 1.09"}, "bader_charges_e": {"C111": -0.74, "Si112": 3.29, "F118": -0.82, "H119": 0.04}, "gap_eV": {"r²SCAN+rVV10": 6.55, "HSE06-D3(BJ)": 7.44}, "dipole_e_Å": 0.28}, {"state": "the surface after the step", "is": "a minimum", "lengths_Å": {"C111–H119": 1.09}, "stiff_vibrations_per_cm": [1432, 1441, 3029, 3112, 3120], "bonded_neighbours_Å": {"C111": "H119 1.09, H117 1.09, H116 1.09, Si81 1.83", "H119": "C111 1.09"}, "bader_charges_e": {"C111": -0.75, "H119": 0.05}, "gap_eV": {"r²SCAN+rVV10": 6.63, "HSE06-D3(BJ)": 7.57}, "band_edges_from_the_vacuum_eV": {"r²SCAN+rVV10": {"highest_filled": -7.98, "lowest_empty": -1.35}, "HSE06-D3(BJ)": {"highest_filled": -8.83, "lowest_empty": -1.27}}, "dipole_e_Å": 0.14}, {"state": "the leaving gas", "is": "a molecule of SiF₄", "lengths_Å": {"Si112–F118": 1.56}, "bonded_neighbours_Å": {"Si112": "F115 1.56, F114 1.56, F113 1.56, F118 1.56", "F118": "Si112 1.56"}, "bader_charges_e": {"Si112": 3.3, "F118": -0.82}, "homo_lumo_gap_eV": {"r²SCAN+rVV10": 10.5, "HSE06-D3(BJ)": 11.51}}]}, "structures": {"about": "Positions in Å of the reacting groups and the atoms that hold them, with the vacuum along +z. The minima and saddles are r²SCAN+rVV10's. The slab is periodic in its plane, so two bonded atoms may be printed a cell apart.", "the path's start": "Si81 5.09 12.35 12.81; C111 4.94 11.70 14.53; Si112 4.47 12.94 15.78; F113 4.56 12.38 17.25; F114 5.35 14.24 15.72; F115 2.96 13.41 15.59; H116 4.19 10.90 14.57; H117 5.91 11.27 14.82; F118 3.04 9.04 15.14; H119 3.78 8.63 14.70", "the saddle": "Si81 5.08 12.27 12.77; C111 4.98 11.41 14.43; Si112 4.02 12.54 15.77; F113 4.59 12.43 17.23; F114 4.81 13.84 15.26; F115 2.56 13.19 15.67; H116 4.84 10.34 14.14; H117 5.97 11.40 14.91; F118 3.15 10.93 15.99; H119 4.04 10.83 15.12", "the path's end": "Si81 5.09 12.31 12.83; C111 4.97 11.55 14.49; Si112 2.23 12.21 17.20; F113 3.45 12.20 18.16; F114 2.50 13.19 16.02; F115 0.95 12.67 17.96; H116 5.87 10.96 14.69; H117 4.90 12.32 15.26; F118 1.99 10.77 16.64; H119 4.11 10.88 14.56"}, "run_times": ["relaxations with the learned potential PET-MAD and D3(BJ) (117 atoms): 208 s on 8 vCPUs (AMD EPYC).", "search for the step's paths with the learned potential PET-MAD and D3(BJ) (119 atoms): 5,186 s on 16 vCPUs (Intel Xeon).", "starts for a second search with the learned potential PET-MAD and D3(BJ) (119 atoms): 392 s on 8 vCPUs (AMD EPYC).", "searches for saddles and their ends with a learned potential, and not DFT (119 atoms): 48 s on one shared H100.", "single points on a second search's paths with the learned potential PET-MAD and D3(BJ) (119 atoms): 108 s on 4 vCPUs (AMD EPYC).", "search for the lowest product with the learned potential PET-MAD and D3(BJ) (119 atoms): 290 s on 16 vCPUs (Intel Xeon).", "first guesses at the step's saddles with the learned potential PET-MAD and D3(BJ) (119 atoms): 259 s on 16 vCPUs (Intel Xeon).", "relaxations with a learned potential, and not DFT (114 atoms): 20 s on one shared H100.", "checks of the proposed structures with the learned potential PET-MAD and D3(BJ) (119 atoms): 53 s on 8 vCPUs (AMD EPYC).", "search for adsorbed complexes with the learned potential PET-MAD and D3(BJ), 2 runs (119 atoms): 574 to 670 s each on 16 vCPUs (AMD EPYC, Intel Xeon).", "single points of a molecule or a capped cluster in HSE06-D3(BJ), ωB97M-V, r²SCAN+rVV10, in a triple-zeta basis, in PySCF, 8 runs (2 to 13 atoms): 10 to 92 s each on 8 vCPUs (AMD EPYC, Intel Xeon).", "CCSD(T) of a molecule or a capped cluster in a triple-zeta basis, with MP2 in a quadruple-zeta one, in PySCF, 4 runs (2 to 11 atoms): 10 to 146 s each on 8 vCPUs (AMD EPYC, Intel Xeon).", "CCSD(T) of a molecule or a capped cluster in a triple-zeta basis, with MP2 in a quadruple-zeta one, in PySCF, 4 runs (13 atoms): 142 to 253 s each on 16 vCPUs (Intel Xeon)."]}